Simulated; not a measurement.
{"formula": "ScMoC2", "space_group": "R-3m", "property": "plasma frequency and Fermi velocity", "method": {"name": "r²SCAN", "program": "The DFT code and BoltzTraP2 26.3.1", "known_error": "In our tests on 28 metals, its plasma frequencies missed the measured ones by 13% in the median and were mostly too high, most of all in the magnets Fe and FeSn, at 1.7 and 2.6 times the measured."}, "notes": ["BoltzTraP2 interpolated the bands from 512 irreducible k-points. The sums over the Fermi surface are at 300 K, without spin–orbit coupling. The plasma frequency is Drude's, unscreened. All electrons are taken to have one mean free path λ, which isn't calculated. Correlations that make electrons heavier are left out."], "caution": "The crystal's structure or ground state is in some doubt; see the notes after the results.", "structure": {"cell": {"a": 3.119, "c": 15.798}, "sites": [["Sc", "3a", 0, 0, 0], ["Mo", "3b", 0, 0, 0.5], ["C", "6c", 0, 0, 0.2442]], "relaxed_in": "r²SCAN", "starting_structure": "a calculated one from the Alexandria database"}, "values": {"plasma_frequency_eV": 4.73, "rms_fermi_velocity_1e5_m_per_s": 4.7, "resistivity_times_mean_free_path_1e-16_ohm_m2": 10.9, "lowest_plasma_frequency_eV": 4.4, "highest_plasma_frequency_eV": 4.88, "resistivity_times_mean_free_path_along_best_axis_1e-16_ohm_m2": 10.5, "resistivity_times_mean_free_path_along_worst_axis_1e-16_ohm_m2": 11.6}, "ground_state": {"method": "r²SCAN", "program": "dft", "energy_above_hull_meV_per_atom": 17, "magnetic_order": "none"}, "notes_on_the_results": {"notes": ["The plasma frequency is 4.88 eV in the ab plane and 4.40 along c, with a root mean square of 4.73. On their own k-mesh, these sums have 0.43 states per eV and atom at the Fermi level.", "The resistivity times λ is 10.5 × 10⁻¹⁶ Ω m² in the ab plane and 11.6 along c, with a harmonic mean of 10.9.", "The remaining notes are on the crystal's structure and ground state.", "Another structure of this formula, one built by analogy with a form of ScCrC₂, in space group P6_3/mmc, lies 11 meV per atom below the crystal."]}, "run_times": {"this_property": ["r²SCAN single point with band energies, 3 runs (4 atoms, 1,323 k-points): from 7 s (bands at 169 k-points) to 12 s (bands at 512 k-points) on 4 vCPUs (AMD EPYC), summing to 28 s.", "BoltzTraP2, band interpolation and Boltzmann transport, 2 runs (4 atoms, 3 bands): 6 s (169 irreducible k-points) and 6 s (512 irreducible k-points) on 4 vCPUs (AMD EPYC).", "Together these used 2.7 vCPU-minutes."]}}